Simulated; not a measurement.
{"material": "amorphous Sb₂₉Se₇₁", "nominal_atomic_percent": {"Sb": 29.0, "Se": 71.0}, "how_its_cells_were_made": "A learned potential (a NEP) made 4 melts of about 100 atoms. Molecular dynamics on the forces of r²SCAN+rVV10, by our DFT code at Γ and a low cutoff, cooled them from 1200 to 300 K at 14 K/ps, under 0.3 GPa. The same functional and build, without spin, then relaxed each glass's atoms and volume at 0 K. The load was chosen to bring six trial glasses near their measured densities when a learned potential cooled them. So fast a quench leaves more disorder than a real glass has, and keeps some of its melt's bonds. The composition may really crystallise or unmix.", "cell": "Number 3 of 4. One cell's values scatter about the glass's.", "atoms_in_the_cell": {"Sb": 28, "Se": 69}, "structure": {"method": "A quench on DFT's forces, last relaxed in r²SCAN+rVV10 by our DFT code.", "cubic_cell_side_angstrom": 14.381, "positions_angstrom": {"Sb": [[9.0, 7.17, 3.88], [11.9, 7.04, 10.04], [8.79, 0.97, 3.13], [0.99, 10.16, 6.11], [8.46, 13.43, 7.4], [4.92, 11.7, 13.18], [8.88, 1.61, 11.49], [7.97, 10.36, 9.72], [11.4, 9.66, 0.72], [6.13, 2.6, 6.17], [4.83, 2.37, 13.48], [11.04, 4.25, 5.84], [1.13, 9.28, 9.95], [8.42, 6.65, 11.85], [13.05, 3.08, 10.12], [1.3, 3.54, 7.12], [13.43, 12.83, 1.52], [11.66, 10.59, 8.77], [1.59, 13.78, 11.1], [4.07, 8.08, 6.33], [5.75, 5.04, 9.34], [6.22, 10.4, 4.32], [13.27, 0.93, 4.76], [3.93, 8.78, 0.94], [2.79, 6.23, 12.51], [5.29, 0.27, 9.92], [3.32, 1.9, 3.41], [10.88, 3.83, 14.19]], "Se": [[6.44, 5.92, 1.16], [1.12, 6.7, 5.69], [6.66, 3.65, 1.9], [14.25, 4.42, 13.69], [9.92, 1.14, 5.38], [8.93, 9.87, 1.59], [0.27, 1.32, 8.09], [4.88, 11.11, 1.41], [5.07, 12.52, 5.28], [13.85, 7.9, 11.51], [10.23, 8.48, 11.52], [10.72, 2.89, 2.41], [0.13, 12.4, 7.13], [3.56, 1.92, 11.27], [2.52, 6.82, 9.8], [6.94, 14.33, 11.97], [1.15, 3.1, 0.87], [2.41, 5.93, 3.81], [3.67, 0.29, 0.23], [12.24, 11.98, 6.62], [7.96, 6.47, 9.26], [8.66, 4.88, 4.99], [5.12, 4.92, 6.81], [11.89, 7.17, 1.52], [6.56, 8.7, 6.34], [12.69, 1.61, 2.29], [9.18, 11.35, 5.85], [3.11, 10.21, 7.61], [3.76, 9.54, 4.1], [4.9, 0.19, 2.24], [3.45, 12.15, 10.6], [13.6, 4.8, 8.26], [2.17, 0.01, 8.66], [9.92, 3.8, 8.13], [9.61, 6.47, 1.38], [13.38, 6.9, 4.42], [12.7, 10.64, 2.74], [13.89, 12.11, 10.14], [1.17, 6.64, 1.93], [11.16, 1.89, 8.7], [9.24, 12.11, 0.89], [6.47, 7.12, 3.2], [7.41, 10.58, 12.51], [12.1, 1.71, 13.15], [6.56, 8.33, 12.62], [5.11, 3.87, 3.66], [12.8, 11.76, 12.24], [3.23, 4.09, 0.48], [14.35, 10.43, 13.4], [1.39, 8.97, 1.62], [6.45, 12.09, 8.5], [9.86, 12.16, 9.94], [8.47, 3.18, 13.61], [3.73, 1.45, 5.96], [11.36, 4.81, 11.29], [6.93, 1.96, 8.72], [9.59, 9.57, 7.33], [5.21, 5.46, 12.39], [6.92, 13.99, 5.26], [10.15, 13.19, 2.83], [1.21, 4.21, 11.8], [0.28, 3.16, 4.77], [0.59, 13.76, 3.4], [10.44, 0.07, 12.88], [11.69, 6.85, 6.02], [3.46, 9.62, 12.84], [1.23, 12.0, 0.27], [4.74, 7.51, 9.34], [14.08, 8.67, 7.87]]}}, "density": {"method": "The volume that r²SCAN+rVV10 gave in our DFT code, after its own quench.", "known_error": "It wasn't checked against measurements of glasses with Sb or Te.", "g_per_cm3": 4.95}, "thermal_conductivity": {"method": "Calculated by the harmonic theory of Allen and Feldman, in r²SCAN+rVV10 without spin, by our plane-wave PAW DFT code. That relaxed the cell's atoms again at its volume, to 0.003 eV/Å, and found its force constants by perturbation theory, at 300 eV and Γ. They were interpolated to 4×4×4 wavevectors, with the long-ranged forces of the Born charges. A mode's diffusivity sums its couplings to the others by the heat flux, and we gave that sum's delta function a Gaussian's standard deviation of 0.33 meV, which is four spacings of the lower half of the modes. The modes have Bose–Einstein statistics, and the structure is frozen at every temperature. Anharmonicity, the long free paths of sound waves, any electrons' heat and a film's interfaces are left out.", "known_error": "It usually reads low, and it failed its check on changes. For about 35 chalcogenide glasses and films at room temperature, it gave a median of about 0.75 of the measured value, and 0.6 to 1.15 for eight in ten. Most bulk selenides read about 0.7, as did Ge₂Sb₂Te₅, the best-measured film, while one laboratory's films and two Te-rich glasses mostly read high. It followed the changes among bulk Ge–Ga–Se glasses, but among like tellurides it did worse than assuming none. Other temperatures are unchecked, and many such glasses soften or crystallise below 600 K. Those checks were on cells that learned potentials had cooled, and none has tested cells that DFT cooled.", "at_300_k_w_per_m_k": 0.158, "along_x_y_and_z_at_300_k_w_per_m_k": [0.161, 0.153, 0.16], "by_temperature_w_per_m_k": {"100 K": 0.143, "150 K": 0.152, "200 K": 0.155, "250 K": 0.157, "300 K": 0.158, "400 K": 0.159, "500 K": 0.159, "600 K": 0.159}}, "dielectric_response": {"method": "Perturbation theory in r²SCAN+rVV10 by our DFT code, on one shifted k-point, with the ions' part from the harmonic modes at Γ. One soft mode can dominate that part in a cell.", "known_error": "These weren't checked against measurements, and defect levels in a quenched cell's gap can inflate them. In 99 chalcogenide cells the electronic constant was a median 6% above that of a method in VASP, and the static one 9%.", "electronic_dielectric_constant": 10.0, "static_dielectric_constant": 23.6, "mean_born_charges_e": {"Sb": 3.21, "Se": -1.3}}, "run_times": ["r²SCAN+rVV10 relaxation, perturbation theory with a field and Allen–Feldman sums in our DFT code (97 atoms): 2,126 s on 16 vCPUs (Intel Xeon)."]}